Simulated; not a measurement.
{"formula": "AgNiSbS3", "space_group": "P2_12_12_1", "property": "point defect", "of": {"defect": "S vacancy", "site": ["S", "4a", 0.1638, 0.1246, 0.911]}, "method": {"name": "HSE06 supercell at one k-point, with the atoms held where r²SCAN left them after a search in PBEsol, and corrected for its size", "program": "VASP 6.6.1, with our DFT code for the band gap and the permittivities, and pydefect 0.10.1 for the correction", "known_error": "Seven anion vacancies' levels were 0.5 eV from measured ones on average."}, "notes": ["Only the nearest neighbours are listed, so longer bonds may be left out.", "The remaining notes are on the crystal's structure and ground state.", "r²SCAN puts Cu's and Ag's filled d levels too high, so such a compound's gap is typically 0.6 to 1.1 eV too narrow, and can close."], "caution": "Some of these results are doubtful; see the notes after them.", "structure": {"cell": {"a": 5.075, "b": 7.727, "c": 13.024}, "sites": [["Ag", "4a", 0.0277, 0.1283, 0.4399], ["Ni", "4a", 0.018, 0.6125, 0.7445], ["Sb", "4a", -0.0054, 0.1524, 0.1333], ["S", "4a", 0.1638, 0.1246, 0.911], ["S", "4a", 0.1952, 0.3563, 0.7097], ["S", "4a", 0.2126, 0.6047, 0.8942]], "relaxed_in": "r²SCAN", "starting_structure": "a calculated one from the Open Quantum Materials Database"}, "values": {"host_band_gap_eV": 1.72, "stable_charges": [0], "further_charges_may_be_stable": true, "transition_levels": []}, "ground_state": {"method": "r²SCAN", "program": "our DFT code", "energy_above_hull_meV_per_atom": 33, "magnetic_order": "none"}, "notes_on_the_results": {"notes": ["Charges from +2 to 0 were calculated, in a supercell of 96 atoms whose images lie 12.8 Å apart. There, at one mean-value k-point, away from Γ, VASP relaxed eight defect structures with PBEsol, and then, with r²SCAN, the best at each charge that the defect held. A relaxation stops, often at its first step in the second functional, once it is predicted to gain under 4 meV more in the first or 8 meV in the second, and that gain is counted. One that runs out of steps may have up to 50 meV left. The size correction (after Kumagai and Oba) uses a static permittivity of 15 to 21 by axis. Of three sites it is on the one that is lowest at a charge of +2, by 0.08 and 0.13 eV in PBEsol. Its other charges were started only there, and on another site its levels may differ.", "VASP then ran HSE06 on one of the defect's structures and on the perfect cell, with the atoms held. Those are the states that were stable in r²SCAN or might become so, and the hybrid hasn't tested any other charge. The valence-band top is the perfect cell's highest level, moved by r²SCAN's step from its k-point to the true top, and the gap of 1.7 eV is HSE06's by our DFT code. These values leave out spin–orbit coupling, which narrows the ground state's gap by 0.02 eV.", "The defect seems to be neutral at every Fermi level, with no level found in the gap. No positive state was found to be stable in the gap. No negative state was found to be stable in the gap.", "Counting from the valence-band top, the study from r²SCAN's energies, in the same gap, has no level in the gap.", "At a charge of 0, one Ag atom nearby moves 1.0 Å towards the site, and then has 4 S at 2.70 to 3.10 Å, 1 Sb at 2.78 Å and 1 Ni at 2.92 Å.", "No run was made at a negative charge, since the search stops where PBEsol shows no level of the defect's own for more electrons, so such a state isn't ruled out.", "The study in r²SCAN has these doubts, which the hybrid hasn't tested. A separate search, for the crystal's doping limits, found this defect lower, with a formation energy at the valence-band top of 0.52 eV at a charge of +2, 0.78 eV at +1, 2.45 eV at −1 and 3.59 eV at −2, though perhaps on another site. So a stable charge or a level may be missing or wrong here."]}, "run_times": {"this_property": ["Our DFT code, r²SCAN single point (24 atoms, 24 k-points): 36 s on 4 vCPUs (Intel Xeon).", "Our DFT code, HSE06 single point with band energies (24 atoms, 30 k-points, bands at 7 k-points): 3.8 min on 32 vCPUs (AMD EPYC).", "Our DFT code, r²SCAN single point with band energies (24 atoms, 48 k-points, bands at 4 k-points): 69 s on 4 vCPUs (Intel Xeon).", "Our DFT code, r²SCAN DFPT Γ-point phonons, permittivity and Born charges with their ground state (24 atoms, 80 k-points, further k-points of its own for the field's response): 9.6 min on 16 vCPUs (Intel Xeon).", "pydefect, finite-size charge corrections, 5 runs: 2 s each on 4 vCPUs, summing to 10 s.", "Its runs, timed or not, include those on the perfect crystal, and the semilocal search for the defect's structures."]}}